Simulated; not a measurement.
{"step": "SiBrI3* → SiI3* + Br*", "face": "NbSi₂(10-12)", "about": "Part of a network of reactions for the thermal atomic layer deposition of NbSi2 on itself. The slab was cut from the crystal at rev-vdW-DF2's lattice (a = 4.810, c = 6.607 Å), and is 7.6 Å thick, with its lowest 52% of atoms held and Si outermost. In rev-vdW-DF2 it had the lowest surface energy, by only 1 to 3%, of 24 endings of 6 low-index faces that aren't polar, each in its smallest cell, at chemical potentials midway between those of the film's equilibria with its two neighbouring solids. In rev-vdW-DF2's tests of this slab with Cl, CO and an adatom, a finer k-mesh than the energies' moved an energy of adsorption by up to 0.006 eV (0.5%), a wider cell (where the site was the same) by 0.01 eV (1.0%), and more held layers by 0.03 eV (2.5%), where the percentages are of those energies' mean size.", "method": "Plane-wave PAW DFT in our DFT code. rev-vdW-DF2 made the structures and vibrations, from starts that learned potentials proposed, and r²SCAN+rVV10, optB88-vdW and RPBE are single points on those structures. optB88-vdW is close kin to rev-vdW-DF2, so their agreement shows little, and RPBE has no dispersion, so it binds large fragments too weakly. A star marks what is adsorbed. Each fragment is alone in its cell on a clean face, where a film that grows is crowded and rough. Energies are electronic, with no zero-point energy unless they say so. The slab is Nb27Si60, with its lowest 45 atoms held, in a cell of 1.53 nm² by 27.5 Å, with a dipole correction. Its k-mesh is 2×2 shifted for structures and 3×3 shifted for energies, which are extrapolated from a Gaussian smearing of 0.2 eV. Each energy had a search for lower electronic states. rev-vdW-DF2's also tested for a magnet, and the other methods have spin only where it found one. Wavenumbers are with the slab held still, so by the reduced mass the stretch of a bond to one of its atoms is too low, by up to about half where that atom is much the lighter. Reactants and products are each at their lowest found, and apart, from runs that aren't among those timed here. For a metal complex that any cycle doses, a whole silane, H2, O2, O3 and N2O, that is only among the forms in which it lands from the gas. Free molecules and solids were relaxed in rev-vdW-DF2 too, in cells and meshes of their own, and each method has one cutoff for them and the slab. Atoms count as bonded within 1.22 times the sum of their covalent radii plus 0.1 Å, and hollows of different stacking aren't told apart.", "search": "The learned potential PET-MAD began 36 scans and 80 guesses with the bonds half made, and refined the lowest. Another learned potential climbed from 32 copies of the lowest tops. DFT tried 1 of the lowest paths, and a lower one may exist. Moves between sites and conformers are taken to be faster than the step. One calculator jumped between all these structures, which is the likely cause of any warning on its trajectory's energy.", "known_errors": ["Against 15 barriers of small molecules on Ru, Rh, Ir and NiAl, derived from measurements (three are those of functionals that match molecular beams, one of them RPBE), the mean absolute error was 0.41 eV (46% of the mean size) in rev-vdW-DF2, 0.50 (55%) in r²SCAN+rVV10, 0.35 (39%) in optB88-vdW and 0.16 (18%) in RPBE. On average rev-vdW-DF2 put the 7 from the gas 0.56 eV (77%) too low, the 5 splittings on the surface 0.29 eV (31%) too low and the 3 recombinations 0.28 eV (22%) too high. In rev-vdW-DF2, 29 differences between them of over 0.2 eV (0.87 on average) were 58% off, and 86% had the right sign. So rev-vdW-DF2 missed our pass mark (0.2 eV and 25%, with differences under 50% off and 85% right in sign). RPBE met it. Trends between faces are barely tested. No measured case had a halogen, a precursor or a large ligand, or was on Mo or a silicide.", "A random 162 steps were searched again on PET-MAD alone, about three times as hard and from another seed. In rev-vdW-DF2 its top was over 0.1 eV lower (about 14% of a typical barrier) in 24, and that much higher in 11. Only 10 of the lower ones were converged saddles that lead to the products, and those were at most 0.5 eV lower.", "As a test of the program alone, VASP made r²SCAN+rVV10 single points on the same structures for 1099 steps of smaller fragments without spin. Its barriers differed from our DFT code's by a mean 0.004 eV (0.6% of their mean size), and by at most 0.03."], "outcome": "On the lowest proposed path DFT couldn't converge this step's saddle, so the barrier is only an estimate, which may be too high or too low. The top is no stationary point: DFT relaxed it with its reacting coordinates held where PET-MAD's path was highest, and with springs on any other bond within the adsorbate that was about to part. ", "reaction_energy_eV": {"rev-vdW-DF2": -1.54, "r²SCAN+rVV10": -1.59, "optB88-vdW": -1.46, "RPBE": -1.22, "range": "0.37 eV, 25% of their mean size (0.13 eV without RPBE)", "signs": "agree"}, "in_rev-vdW-DF2": {"apart": {"SiBrI3*": "I to 1 Nb and 1 Si", "Br*": "Br to 1 Nb and 1 Si", "SiI3*": "I to 1 Nb and 1 Si; Si to 1 Nb"}, "at_the_top": {"bonds_to_the_slab_Å": {"I5–Nb(s)": [2.95], "I5–Si(s)": [3.1]}, "own_bonds_Å": {"Br1–Si2": 2.22, "Si2–I3": 2.48, "Si2–I4": 2.48, "Si2–I5": 2.67}, "bader_charge_e": -0.17, "bader_charges_e": {"Br1": -0.62, "Si2": 1.48, "I3": -0.38, "I4": -0.4, "I5": -0.26}, "work_function_eV": {"clean": 4.98, "with_it": 4.85}, "d_band_centre_of_the_bonded_atoms_when_clean_eV": 0.64, "largest_move_of_a_slab_atom_Å": 0.11, "wavenumbers_cm-1": "1 12 19 23 29 42 57 66 67 87 106 132 314 360 428", "structure_Å": "Br1 0.00 0.00 5.68; Si2 0.72 0.22 3.59; I3 0.95 2.66 3.18; I4 2.92 -0.88 3.31; I5 -0.98 -1.22 2.13; Nb(s) -0.10 -1.61 -0.67; Si(s) -2.45 -2.85 -0.06"}}, "notes": ["SiBrI3* is taken as it lands from the gas, with no full bond from its Si to the slab. A form with one may be much lower, and may be the one in which it lands on another face.", "Past the top further bonds part, to give SiI2* + Br* + I*, so the path doesn't end at the equation's products, and any backward rate follows only from detailed balance.", "In RPBE the reactant lies above the free molecule at this structure, so that method's rates here mean little."], "doubts": ["Some of these results are doubtful; see the notes after them."], "notes_on_the_results": {"doubts": ["On PET-MAD the molecule broke as it landed in 17 of 112 tries, so it probably also has a faster way to split than this one."]}, "run_times": ["a search for a fragment's poses with the learned potential PET-MAD (92 atoms): 616 s on 16 vCPUs (AMD EPYC).", "a search for a step's saddles with the learned potential PET-MAD (92 atoms): 3,595 s on 16 vCPUs (AMD EPYC).", "rev-vdW-DF2 search for a saddle and its ends in our DFT code, with the learned potential PET-MAD choosing the steps (92 atoms): 4,084 s on 16 vCPUs (AMD EPYC).", "rev-vdW-DF2 relaxation of a slab in our DFT code (87 atoms): 33 s on 16 vCPUs (AMD EPYC).", "rev-vdW-DF2 single point on a slab in our DFT code, with a search for lower electronic states, 3 runs (87 to 92 atoms): 26 to 355 s each on 16 vCPUs (AMD EPYC).", "r²SCAN+rVV10 single point on a slab in our DFT code, with a search for lower electronic states, 2 runs (87 to 92 atoms): 167 to 630 s each on 16 vCPUs (AMD EPYC, Intel Xeon).", "optB88-vdW single point on a slab in our DFT code, with a search for lower electronic states, 2 runs (87 to 92 atoms): 59 to 63 s each on 16 vCPUs (AMD EPYC).", "RPBE single point on a slab in our DFT code, with a search for lower electronic states, 2 runs (87 to 92 atoms): 45 to 49 s each on 16 vCPUs (AMD EPYC).", "searches for saddles and their ends with a learned potential, and not DFT (92 atoms): 33 s on one shared H100.", "rev-vdW-DF2 force constants of an adsorbate by finite differences in our DFT code (92 atoms): 1,405 s on 16 vCPUs (Intel Xeon)."]}